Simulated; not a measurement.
{"formula": "Sr4BiSe2I", "space_group": "P2/m", "property": "refractive index and optical absorption", "method": {"name": "r²SCAN with spin–orbit coupling, by independent particles, with the shift that would give HSE06's gap without the coupling, and without excitons, local fields or phonons", "program": "dft"}, "notes": ["Optical spectrum by independent particles, in the DFT code with r²SCAN and spin–orbit coupling, on the structure that r²SCAN+rVV10 relaxed, without excitons, local fields or phonons. Each transition is smeared by 0.1 eV, which limits how well an onset is placed.", "The remaining notes are on the crystal's structure and ground state.", "The ground state's two gaps alone don't show whether spin–orbit coupling has inverted the bands.", "Without spin–orbit coupling, the gap in r²SCAN+rVV10 of a compound of Pb, Bi or Po can be far wider than the real one, as it is in PbTe and Bi₂Te₃.", "With spin–orbit coupling a gap in r²SCAN+rVV10 is usually too narrow, unless the bands are inverted, so it needn't be nearer the real one than the gap without."], "caution": "Some of these results are doubtful; see the notes after them.", "values": {"refractive_index_at_589_nm": null, "onset_of_direct_absorption_at_1_per_μm_eV": null}, "structure": {"cell": {"a": 7.911, "b": 4.617, "c": 7.998, "beta": 108.87}, "sites": [["Sr", "2m", 0.2277, 0, 0.7235], ["Sr", "2n", 0.2435, 0.5, 0.2642], ["Bi", "1a", 0, 0, 0], ["Se", "1f", 0, 0.5, 0.5], ["Se", "1g", 0.5, 0, 0.5], ["I", "1e", 0.5, 0.5, 0]], "relaxed_in": "r²SCAN+rVV10", "starting_structure": "a calculated one from the Alexandria database"}, "ground_state": {"method": "r²SCAN+rVV10", "program": "dft", "energy_above_hull_meV_per_atom": 50, "magnetic_order": "none"}, "notes_on_the_results": {"notes": ["Since the unshifted direct gap with the coupling is so narrow, none of the figures in these notes is given as a value.", "Every transition is moved up by 0.27 eV, which without the coupling would make the least direct gap 0.64 eV, as in HSE06. The coupling narrows r²SCAN's least direct gap by 0.25 eV, to 0.12 eV, which the shift makes 0.39 eV. It narrows r²SCAN's band gap by 0.25 eV, and the same change turns the 0.64 eV in HSE06 into 0.39 eV.", "Averaged over polarisations, absorption reaches 1 per μm (10⁴ cm⁻¹) at 0.39 eV, which is at the band gap of 0.39 eV, and 10 per μm at 2.07 eV. At 589 nm (2.10 eV) it is 11 per μm.", "Some polarisation reaches 1 per μm at 0.39 eV, and at 1.30 eV all of them do, a spread of 0.91 eV. The first polarisation lies along b and the last at 27° from c, 90° apart.", "Up to 7 eV, the mean ε₂, smoothed by 0.1 eV, has a peak of 6.3 at 5.1 eV.", "With the ions held, the mean permittivity is 7.37 in the static limit, for a long-wave index of 2.72 and a birefringence of 0.369. At 589 nm the mean refractive index is 2.74 (2.61 along b, 2.65 at 43° from a and 2.94 at 24° from c), with a birefringence of 0.323. That photon's energy lies above the direct gap, so the index there is the real part of a complex one, and can change fast with the wavelength. The mean index doesn't rise from 656 nm to 486, where it is 2.77 and 2.57, so it has no Abbe number.", "Sunlight (AM1.5G) offers 67.1 mA/cm² above the band gap of 0.39 eV, of which a film 500 nm thick on a mirror, with no reflection at its front, absorbs 58.9. With only the radiative loss of a perfect absorber with that gap, the film's efficiency would be 7.9%.", "Without the coupling, by the same functional and shift, absorption would reach 1 per μm at 0.92 eV, which is 0.28 eV above its band gap of 0.64 eV; the spread between polarisations would be 1.05 eV; at 589 nm the absorption would be 7.2 per μm and the index 2.82; the film's efficiency would be 16.1%.", "The shift exceeds the unshifted direct gap with the coupling, so the strength of the absorption near the edge is uncertain. With the coupling the unshifted direct gap is under 0.15 eV. In this sum one k-point at so narrow a gap stands for its whole cell of the mesh, or is missed, so the absorption near the edge and the permittivity can be out several times over."], "on_the_method": {"known_error": "Our tests don't cover a spectrum that fails its checks."}}, "run_times": {"this_property": ["r²SCAN single point, 2 runs (8 atoms): 10 s (32 k-points) and 14 s (128 k-points) on 4 vCPUs (Intel Xeon).", "r²SCAN single point with band energies (8 atoms, 80 k-points, bands at 137 k-points): 6 s on 16 vCPUs (AMD EPYC).", "r²SCAN single point with band energies (8 atoms, 80 k-points, bands at 5 k-points): 17 s on 4 vCPUs (Intel Xeon).", "HSE06 single point with band energies (8 atoms, 54 k-points, bands at 3 k-points): 24 s on 16 vCPUs (Intel Xeon).", "r²SCAN+SOC single point with band energies (8 atoms, 54 k-points, with a search for the band edges over many further k-points): 13 s on 16 vCPUs (Intel Xeon).", "r²SCAN+SOC ground state and band symmetries (8 atoms, 96 k-points): 36 s on 16 vCPUs (AMD EPYC).", "r²SCAN+SOC single point with independent-particle optics (8 atoms, 150 k-points, 1,200-point k-mesh for the optics, 240 bands): 8.6 min on 16 vCPUs (Intel Xeon).", "r²SCAN single point with independent-particle optics (8 atoms, 150 k-points, 1,200-point k-mesh for the optics, 120 bands): 68 s on 16 vCPUs (Intel Xeon).", "r²SCAN single point with independent-particle optics (8 atoms, 120 k-points, 60-point k-mesh for the optics, 120 bands, k·p interpolation between the k-points): 1.9 min on 4 vCPUs (Intel Xeon).", "Together these used 3.1 vCPU-hours."]}}